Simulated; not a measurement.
{"series": "P on Ge's site in different crystals", "what_changes": "the host, in order of its band gap", "about": "These values are gathered from the members' own records, and the series may have further members that aren't given here. A pair of members is compared in the methods that have both. The methods disagree on it if two put it in opposite orders, each by more than any stated margin, and it's otherwise too close to tell if one is within that margin. Signs are counted likewise. A percentage is null where the mean size is within the margin. Agreement between methods doesn't show that they're right.", "quantities": [{"quantity": "the donor level, at which it stops being positive, in eV below the conduction-band bottom", "methods_and_checks": ["Each member is one guest atom in a supercell at one k-point, corrected for the cell's size, and usually by a larger cell in r²SCAN, which in narrow gaps has four. With VASP its structures were searched for in PBEsol and relaxed in r²SCAN, with rVV10 where that is named. The hybrids HSE06 and DD-RSH-CAM, in our DFT code, start mainly from those and from each other's, and r²SCAN's levels are set against HSE06's band edges, so the three aren't independent. Spin–orbit coupling is left out. Where an element has several sites, members may be on different ones. A value that isn't settled is left out, and the members' own records have further doubts. On 104 measured levels r²SCAN was 14% of the gap off on average, which passed our mark. It missed on 3d metals on a site and in Ge. On 105 measured levels HSE06 was 13% of the gap off on average, which passed our mark. It missed on 3d metals on a site, on interstitials and in Ge. On 98 measured levels DD-RSH-CAM was 16% of the gap off on average, which passed our mark. It missed on 3d metals on a site, on interstitials, in Ge, on single acceptors, on interstitial hydrogen and on 3d metals. The tests of the method as it's run here weren't blind: the calculation, and our rules for which values count, were refined after results on those cases had been seen, though nothing was fitted to them. In earlier blind tests against measurement, all three passed our mark on hydrogen and missed it on single donors, and r²SCAN passed it on 3d metals and missed it on single acceptors. A level in the gap is never negative, so the tally of signs says nothing here."], "members": [{"member": "Ge (Fd-3m)", "note": "A hydrogen-like model gives it in each method.", "r²SCAN": 0.0, "HSE06": 0.0, "DD-RSH-CAM": 0.0}, {"member": "GeSi3 (P-4m2)", "note": "A hydrogen-like model gives it in each method.", "r²SCAN": 0.03, "HSE06": 0.03, "DD-RSH-CAM": 0.03}, {"member": "GeSi (F-43m)", "note": "A hydrogen-like model gives it in HSE06. A spread carrier makes it less sure in DD-RSH-CAM. It has no larger supercell.", "r²SCAN": 0.06, "HSE06": 0.02, "DD-RSH-CAM": 0.03}, {"member": "GeSe (Pnma)", "note": "It is (+1/−1) in each method.", "r²SCAN+rVV10": 0.47, "HSE06": 0.44, "DD-RSH-CAM": 0.39}, {"member": "Ge4Se3S (P-1)", "note": "It is (+1/−1) in each method.", "r²SCAN+rVV10": 0.6, "HSE06": 0.56, "DD-RSH-CAM": 0.51}, {"member": "Ge4SeS3 (P-1)", "note": "It is (+1/−1) in each method.", "r²SCAN+rVV10": 0.62, "HSE06": 0.59, "DD-RSH-CAM": 0.54}, {"member": "GeSe2 (I-42d)", "note": "It is (+1/−1) in each method.", "r²SCAN+rVV10": 0.91, "HSE06": 0.84, "DD-RSH-CAM": 1.02}, {"member": "GeO2 (P4_2/mnm)", "note": "A hydrogen-like model gives it in each method.", "r²SCAN": 0.02, "HSE06": 0.02, "DD-RSH-CAM": 0.02}, {"member": "GeO2 (P3_121)", "note": "It is (+1/−1) in DD-RSH-CAM. It isn't settled in r²SCAN and HSE06. It was also given starting structures that our other runs suggested, which other members may have lacked.", "DD-RSH-CAM": 1.09}], "agreement": {"margin": 0.05, "all methods": {"on_each_member's_sign": {"agree": 4, "disagree": 0, "too_close_to_tell": 4}, "on_each_pair's_order": {"agree": 21, "disagree": 0, "too_close_to_tell": 7}}, "HSE06 against DD-RSH-CAM": {"on_each_member's_sign": {"agree": 4, "disagree": 0, "too_close_to_tell": 4}, "on_each_pair's_order": {"agree": 21, "disagree": 0, "too_close_to_tell": 7}, "mean_difference": -0.005, "mean_absolute_difference_as_percent_of_the_mean_size": 13.4, "mean_absolute_difference_in_changes_between_members_as_percent_of_their_mean_size": 17.9}, "r²SCAN against DD-RSH-CAM": {"on_each_member's_sign": {"agree": 0, "disagree": 0, "too_close_to_tell": 4}, "on_each_pair's_order": {"agree": 0, "disagree": 0, "too_close_to_tell": 6}, "mean_difference": 0.0075, "mean_absolute_difference_as_percent_of_the_mean_size": null, "mean_absolute_difference_in_changes_between_members_as_percent_of_their_mean_size": null}, "r²SCAN+rVV10 against DD-RSH-CAM": {"on_each_member's_sign": {"agree": 4, "disagree": 0}, "on_each_pair's_order": {"agree": 5, "disagree": 0, "too_close_to_tell": 1}, "mean_difference": 0.035, "mean_absolute_difference_as_percent_of_the_mean_size": 14.6, "mean_absolute_difference_in_changes_between_members_as_percent_of_their_mean_size": 31.2}}}, {"quantity": "the acceptor level, at which it turns negative, in eV above the valence-band top", "methods_and_checks": ["Each member is one guest atom in a supercell at one k-point, corrected for the cell's size, and usually by a larger cell in r²SCAN, which in narrow gaps has four. With VASP its structures were searched for in PBEsol and relaxed in r²SCAN, with rVV10 where that is named. The hybrids HSE06 and DD-RSH-CAM, in our DFT code, start mainly from those and from each other's, and r²SCAN's levels are set against HSE06's band edges, so the three aren't independent. Spin–orbit coupling is left out. Where an element has several sites, members may be on different ones. A value that isn't settled is left out, and the members' own records have further doubts. On 104 measured levels r²SCAN was 14% of the gap off on average, which passed our mark. It missed on 3d metals on a site and in Ge. On 105 measured levels HSE06 was 13% of the gap off on average, which passed our mark. It missed on 3d metals on a site, on interstitials and in Ge. On 98 measured levels DD-RSH-CAM was 16% of the gap off on average, which passed our mark. It missed on 3d metals on a site, on interstitials, in Ge, on single acceptors, on interstitial hydrogen and on 3d metals. The tests of the method as it's run here weren't blind: the calculation, and our rules for which values count, were refined after results on those cases had been seen, though nothing was fitted to them. In earlier blind tests against measurement, all three passed our mark on hydrogen and missed it on single donors, and r²SCAN passed it on 3d metals and missed it on single acceptors. A level in the gap is never negative, so the tally of signs says nothing here."], "members": [{"member": "Ge (Fd-3m)", "note": "None was found in each method."}, {"member": "GeSi3 (P-4m2)", "note": "None is counted, though there may be one, in each method."}, {"member": "GeSi (F-43m)", "note": "None is counted, though there may be one, in each method. It has no larger supercell."}, {"member": "GeSe (Pnma)", "note": "It is (+1/−1) in each method.", "r²SCAN+rVV10": 0.88, "HSE06": 0.92, "DD-RSH-CAM": 0.91}, {"member": "Ge4Se3S (P-1)", "note": "It is (+1/−1) in each method.", "r²SCAN+rVV10": 0.85, "HSE06": 0.9, "DD-RSH-CAM": 0.9}, {"member": "Ge4SeS3 (P-1)", "note": "It is (+1/−1) in each method.", "r²SCAN+rVV10": 1.0, "HSE06": 1.04, "DD-RSH-CAM": 1.04}, {"member": "GeSe2 (I-42d)", "note": "It is (+1/−1) in each method.", "r²SCAN+rVV10": 1.47, "HSE06": 1.61, "DD-RSH-CAM": 1.83}, {"member": "GeO2 (P4_2/mnm)", "note": "None is counted, though there may be one, in each method."}, {"member": "GeO2 (P3_121)", "note": "It is (+1/−1) in DD-RSH-CAM. It isn't settled in r²SCAN and HSE06. It was also given starting structures that our other runs suggested, which other members may have lacked.", "DD-RSH-CAM": 7.29}], "agreement": {"margin": 0.05, "all methods": {"on_each_member's_sign": {"agree": 4, "disagree": 0}, "on_each_pair's_order": {"agree": 5, "disagree": 0, "too_close_to_tell": 1}}, "r²SCAN+rVV10 against DD-RSH-CAM": {"on_each_member's_sign": {"agree": 4, "disagree": 0}, "on_each_pair's_order": {"agree": 5, "disagree": 0, "too_close_to_tell": 1}, "mean_difference": -0.12, "mean_absolute_difference_as_percent_of_the_mean_size": 10.3, "mean_absolute_difference_in_changes_between_members_as_percent_of_their_mean_size": 34.2}, "HSE06 against DD-RSH-CAM": {"on_each_member's_sign": {"agree": 4, "disagree": 0}, "on_each_pair's_order": {"agree": 5, "disagree": 0, "too_close_to_tell": 1}, "mean_difference": -0.0525, "mean_absolute_difference_as_percent_of_the_mean_size": 4.9, "mean_absolute_difference_in_changes_between_members_as_percent_of_their_mean_size": 23.6}}}, {"quantity": "formation energy from the elements at 0 K, with the Fermi level in mid-gap, in eV", "methods_and_checks": ["The guest comes from its element at 0 K, and any atom that it replaces returns to its own, so no compound limits their chemical potentials. The Fermi level is in the middle of HSE06's gap, and each method has its own lowest charge there. The elements have r²SCAN's structures and magnetic orders in each method, but for weak moments and moves worth under 0.05 eV, and any change that r²SCAN found in a larger supercell is added in each. Unless it's noted otherwise, the r²SCAN and rev-vdW-DF2 values are VASP's, shifted by our DFT code's difference from it on single points in r²SCAN. The HSE06 value comes from the same code and supercells as its levels, with no dispersion forces. The rev-vdW-DF2 value comes from single points in VASP on r²SCAN's structures and spins, at each charge within 0.5 eV of the lowest in r²SCAN. HSE06's and rev-vdW-DF2's formation energies haven't been checked against measurements."], "members": [{"member": "Ge (Fd-3m)", "r²SCAN": 0.47, "HSE06": 0.43, "rev-vdW-DF2": 0.37}, {"member": "GeSi3 (P-4m2)", "r²SCAN": -0.09, "HSE06": -0.1, "rev-vdW-DF2": -0.11}, {"member": "GeSi (F-43m)", "note": "It has no larger supercell."}, {"member": "GeSe (Pnma)", "r²SCAN+rVV10": 1.13, "HSE06": 1.06, "rev-vdW-DF2": 1.08}, {"member": "Ge4Se3S (P-1)", "r²SCAN+rVV10": 1.16, "HSE06": 1.1, "rev-vdW-DF2": 1.16}, {"member": "Ge4SeS3 (P-1)", "r²SCAN+rVV10": 1.09, "HSE06": 1.03, "rev-vdW-DF2": 1.14}, {"member": "GeSe2 (I-42d)", "r²SCAN+rVV10": 1.27, "HSE06": 1.24, "rev-vdW-DF2": 1.11}, {"member": "GeO2 (P4_2/mnm)", "r²SCAN": -0.33, "HSE06": -0.45, "rev-vdW-DF2": -0.9}, {"member": "GeO2 (P3_121)", "note": "The shift of VASP's values is 0.26 eV upwards. It was also given starting structures that our other runs suggested, which other members may have lacked.", "r²SCAN": -2.44, "HSE06": -2.55, "rev-vdW-DF2": -2.33}]}]}